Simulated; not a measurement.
{"formula": "Co2MnO6", "space_group": "C2/m", "property": "effective masses", "method": {"name": "r²SCAN+U+rVV10 without spin–orbit coupling or phonons, as the bare bands' conductivity masses, averaged over each edge's carriers at 300 K", "program": "The DFT code and BoltzTraP2 26.3.1"}, "notes": ["A carrier's mass is the harmonic mean over directions.", "The distance to the next band is the least at one k-point, among the states within 0.1 eV of the edge.", "The masses are averaged over magnetic domains.", "A density-of-states mass is that of one band with both spins which would hold as many carriers.", "The moments are held in their order, which a real crystal may have lost at 300 K. Another order, even of nearly the same energy, can halve or double a heavy mass.", "These masses can depend strongly on the U, and with the same U two codes differed by a quarter in one of our tests. Real carriers in such a crystal may hop as small polarons, which are left out.", "The remaining notes are on the crystal's structure and ground state.", "In our tests on oxides, the gap in r²SCAN with a U missed measured ones by 0.5 eV on average, and was about as often too wide as too narrow.", "r²SCAN+U+rVV10 can choose the wrong magnetic order, or give one to a crystal that really has none."], "caution": "Some of these results are doubtful; see the notes after them.", "values": {"electron_mass_mₑ": 3.9, "electron_masses_by_direction_mₑ": {"along b": 2.7, "normal to the bc plane": 3.1, "along c": 11}, "electron_mass_within_layers_mₑ": 3.3, "electron_density_of_states_mass_mₑ": 2.4, "effective_density_of_conduction_states_at_300_K_per_cm3": 9.4e+19, "distance_to_the_next_conduction_band_of_its_spin_eV": 0.25, "distance_to_the_conduction_bottom_of_the_other_spin_eV": 0.13, "hole_mass_mₑ": 2.3, "hole_masses_by_direction_mₑ": {"at 18° from [10−1]": 2.0, "at 23° from [101]": 2.4, "along b": 2.7}, "hole_mass_within_layers_mₑ": 2.5, "hole_density_of_states_mass_mₑ": 4.1, "effective_density_of_valence_states_at_300_K_per_cm3": 2e+20, "distance_to_the_next_valence_band_of_its_spin_eV": 0.04, "distance_to_the_valence_top_of_the_other_spin_eV": 0.09}, "structure": {"cell": {"a": 11.921, "b": 2.833, "c": 5.474, "beta": 100.57}, "sites": [["Co", "4i", 0.3328, 0, 0.6643], ["Mn", "2a", 0, 0, 0], ["O", "4i", 0.1606, 0, 0.1089], ["O", "4i", 0.1751, 0, 0.5619], ["O", "4i", 0.4917, 0, 0.7675]], "relaxed_in": "r²SCAN+U+rVV10 (U = 2.3 eV on Co and 1.7 eV on Mn)", "starting_structure": "a calculated one from the Alexandria database"}, "ground_state": {"method": "r²SCAN+U+rVV10", "program": "dft", "energy_above_hull_meV_per_atom": 163, "magnetic_order": "ferrimagnetic", "kind_of_order_is_decided_in_this_method": null}, "notes_on_the_results": {"notes": ["The gap of these bands, 1.36 eV, is well under HSE06's, 2.30, but HSE06 can overstate the gaps of such compounds, so either may be the nearer.", "The magnetic cell is twice as large as the crystal's primitive cell. That folds the bands, so the next band can be the same one, brought from another wavevector.", "The remaining notes are on the crystal's structure and ground state.", "In its magnetic order, a distortion strains the crystal by up to 0.3%, which is averaged out in the structure that is given.", "An antiferromagnet with a longer period may be lower."], "on_the_method": {"known_error": "We have no test on magnets or on bands as narrow as its electrons', whose masses depend strongly on the functional and the U, and whose real carriers often hop as small polarons."}}, "run_times": {"this_property": ["r²SCAN+U+rVV10 single point with band energies, 6 runs (18 atoms, 240 k-points, spin-polarised): from 41 s (bands at 1 k-point) to 3.2 min (bands at 163 k-points) on 16 vCPUs (Intel Xeon), summing to 10 min.", "BoltzTraP2, band interpolation and Boltzmann transport (18 atoms, 15 bands, 700 irreducible k-points): 21 s on 4 vCPUs (AMD EPYC).", "Together these used 2.7 vCPU-hours."]}}